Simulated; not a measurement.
{"formula": "RhIrB", "space_group": "P2_1/m", "property": "Bader charges", "method": {"name": "r²SCAN, with Bader's analysis of the density", "program": "our DFT code", "known_error": "In our tests on over 100 crystals, our DFT code's and VASP's mean charges of an element differed by 0.01 e in the median, and by about 0.3 e at most, in perchlorates, where our DFT code's match a calculation with all the electrons."}, "notes": ["A Bader charge is not an oxidation state: in a salt it's usually smaller, and in an alloy it also counts how the atoms share the space.", "Our own script averages the atoms' charges, and gives any maximum of the density on a bond between two like atoms of a non-metal or metalloid to those atoms.", "Electrons between the atoms, as in an electride, count as an atom's unless the density has a maximum there.", "The values leave out spin–orbit coupling."], "values": {"mean_charges_e": {"Rh": -0.06, "Ir": -0.24, "B": 0.3}, "mean_basin_volumes_Å3": {"Rh": 13.9, "Ir": 15.5, "B": 5.9}}, "structure": {"cell": {"a": 4.664, "b": 2.804, "c": 5.595, "beta": 104.64}, "sites": [["Rh", "2e", 0.2322, 0.25, 0.4469], ["Ir", "2e", 0.2322, 0.25, 0.9613], ["B", "2e", 0.6045, 0.25, 0.2717]], "relaxed_in": "r²SCAN", "starting_structure": "a calculated one from the Alexandria database"}, "ground_state": {"method": "r²SCAN", "program": "our DFT code", "energy_above_hull_meV_per_atom": 17, "magnetic_order": "none"}, "run_times": {"this_property": ["Our DFT code, r²SCAN single point with Bader charges (6 atoms, 1,232 k-points): 35 s on 4 vCPUs (AMD EPYC)."]}}